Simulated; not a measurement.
{"formula": "HfGeSe", "space_group": "P4/nmm", "property": "plasma frequency and Fermi velocity", "method": {"name": "r²SCAN", "program": "The DFT code and BoltzTraP2 26.3.1", "known_error": "In our tests on 28 metals, its plasma frequencies missed the measured ones by 13% in the median and were mostly too high, most of all in the magnets Fe and FeSn, at 1.7 and 2.6 times the measured."}, "caution": "Some of these results are doubtful; see the notes after them.", "structure": {"origin_choice": 2, "cell": {"a": 3.701, "c": 8.251}, "sites": [["Hf", "2c", 0.25, 0.25, 0.2599], ["Ge", "2a", 0.75, 0.25, 0], ["Se", "2c", 0.25, 0.25, 0.6216]], "relaxed_in": "r²SCAN", "starting_structure": "a measured one from the Crystallography Open Database"}, "values": {"plasma_frequency_eV": null, "rms_fermi_velocity_1e5_m_per_s": null, "resistivity_times_mean_free_path_1e-16_ohm_m2": null}, "ground_state": {"method": "r²SCAN", "program": "dft", "energy_above_hull_meV_per_atom": 0, "magnetic_order": "none"}, "notes_on_the_results": {"notes": ["BoltzTraP2 interpolated the bands from 2808 irreducible k-points. The sums over the Fermi surface are at 300 K, without spin–orbit coupling. The plasma frequency is Drude's, unscreened. All electrons are taken to have one mean free path λ, which isn't calculated. Correlations that make electrons heavier are left out. The figures below failed a check, so they are only a guide, and aren't given as values.", "The plasma frequency is 2.78 eV in the ab plane and 1.14 along c, with a root mean square of 2.36. The root-mean-square velocity is 6.10 × 10⁵ m/s.", "The resistivity times λ is 44.5 × 10⁻¹⁶ Ω m² in the ab plane and 172 along c, with a harmonic mean of 59.1.", "These figures aren't settled: between the two densest k-meshes that were used, the lowest, the middle and the highest plasma frequency differ by 0.08, 0.33 and 0.33 eV, and their root mean square by 11%.", "These figures fail our check of the slopes at some points, where the interpolated ones are about 12% too shallow."]}, "run_times": {"this_property": ["r²SCAN single point with band energies, 2 runs (6 atoms, 384 k-points): 9 s (bands at 75 k-points) and 12 s (bands at 180 k-points) on 4 vCPUs (AMD EPYC).", "r²SCAN single point with band energies, 7 runs (6 atoms, 384 k-points): from 8 s (bands at 320 k-points) to 61 s (bands at 2,808 k-points) on 16 vCPUs, summing to 2.4 min.", "BoltzTraP2, band interpolation and Boltzmann transport, 5 runs (6 atoms): from 5 s (3 bands, 75 irreducible k-points) to 58 s (4 bands, 2,808 irreducible k-points) on 4 vCPUs (AMD EPYC), summing to 86 s.", "Together these used 46 vCPU-minutes."]}}